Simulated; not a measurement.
{"formula": "HgGaAlSe2S2", "space_group": "C2", "property": "effective masses", "method": {"name": "r²SCAN+rVV10 without spin–orbit coupling or phonons, as the bare bands' conductivity masses, averaged over each edge's carriers at 300 K", "program": "The DFT code and BoltzTraP2 26.3.1", "known_error": "In our tests against HSE06 with spin–orbit coupling, r²SCAN's mean masses were 8% off for the electrons of 12 semiconductors and 13% off for the holes of nine, which were mostly too light."}, "notes": ["A carrier's mass is the harmonic mean over directions.", "The distance to the next band is the least at one k-point, among the states within 0.1 eV of the edge.", "Spin–orbit coupling on its heavy atoms can change the masses markedly.", "The remaining notes are on the crystal's structure and ground state.", "The gap in r²SCAN+rVV10 is typically 20 to 30% too narrow, by our tests."], "values": {"electron_mass_mₑ": 0.21, "electron_masses_by_direction_mₑ": {"at 9° from the normal to the ab plane": 0.16, "at 9° from a": 0.19, "along b": 0.32}, "electron_density_of_states_mass_mₑ": 0.21, "effective_density_of_conduction_states_at_300_K_per_cm3": 2.4e+18, "conduction_bottom_at": "Γ", "distance_to_the_next_conduction_band_eV": 1.88, "hole_mass_mₑ": 0.7, "hole_masses_by_direction_mₑ": {"at 6° from c": 0.46, "along b": 0.93, "at 6° from the normal to the bc plane": 0.96}, "hole_density_of_states_mass_mₑ": 0.73, "effective_density_of_valence_states_at_300_K_per_cm3": 1.6e+19, "valence_top_at": "Γ", "distance_to_the_next_valence_band_eV": 0.05}, "structure": {"cell": {"a": 7.913, "b": 10.413, "c": 5.618, "beta": 133.74}, "sites": [["Hg", "2a", 0, 0, 0], ["Ga", "2a", 0, 0.5031, 0], ["Al", "2b", 0, 0.7436, 0.5], ["Se", "4c", 0.2194, 0.358, 0.4617], ["S", "4c", 0.2215, 0.6371, 0.9852]], "relaxed_in": "r²SCAN+rVV10", "starting_structure": "a calculated one from the Open Quantum Materials Database"}, "ground_state": {"method": "r²SCAN+rVV10", "program": "dft", "energy_above_hull_meV_per_atom": 31, "magnetic_order": "none"}, "run_times": {"this_property": ["r²SCAN+rVV10 single point with band energies (7 atoms, 60 k-points, bands at 93 k-points): 25 s on 4 vCPUs (Intel Xeon).", "r²SCAN+rVV10 single point with band energies, 4 runs (7 atoms, 60 k-points): from 7 s (bands at 268 k-points) to 16 s (bands at 320 k-points) on 16 vCPUs, summing to 52 s.", "BoltzTraP2, band interpolation and Boltzmann transport (7 atoms, 4 bands, 626 irreducible k-points): 7 s on 4 vCPUs (AMD EPYC).", "Together these used 16 vCPU-minutes."]}}